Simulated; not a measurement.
{"formula": "SrAgScF6", "space_group": "P-31c", "property": "orbital make-up of the electronic states", "method": {"name": "r²SCAN, with Löwdin's projections of the states", "program": "our DFT code", "known_error": "In our tests on 61 crystals, our DFT code and VASP agreed within 0.05 eV on a centre and 1 point on a share nine times in ten, but another choice of orbitals often changes a share by 10 to 60% of itself, and typically moves a centre by 0.1 eV, or by 0.3 for an early metal's d and 0.7 for a metal's p."}, "notes": ["Our DFT code projects the states on free atoms' orbitals, made orthogonal by Löwdin's method, and our own script averages over energy, so counts and shares are approximate.", "A shell's centre is the mean energy of the middle 80% of its filled states, over all its element's atoms, and its marks are the means around their 10% and 90% points. Its count includes its share of the bonds, so a formally empty shell has one too.", "What a shell has below the lowest energy that is counted, as in the 2s bands of N, O and F, is left out, so its count can be short.", "Energies are from the valence-band top, and states are counted down to −12 eV. A shell may have gaps between its marks, so its centre is a mean and needn't be a level. Weight in a distant band can pull a mark far out, and the centre too.", "The shares of the highest filled and the lowest empty state are means over any states that are degenerate with them. Those within 0.3 eV can differ, since a flatter band nearby can outweigh that state.", "The empty d shell of Sr is projected on for the shares, and not for the counts.", "The d shells of Sr and Sc are wide enough to take in part of the neighbours' states, so their weight in the filled states can be too high.", "The remaining notes are on the crystal's structure and ground state.", "r²SCAN puts Cu's and Ag's filled d levels too high, so such a compound's gap is typically 1 to 2 eV too narrow, and can close."], "caution": "Some of these results are doubtful; see the notes after them.", "structure": {"cell": {"a": 5.817, "c": 10.055}, "sites": [["Ag", "2c", "1/3", "2/3", 0.25], ["Sr", "2b", 0, 0, 0], ["Sc", "2d", "2/3", "1/3", 0.25], ["F", "12i", 0.0562, 0.3716, 0.6358]], "relaxed_in": "r²SCAN", "starting_structure": "a calculated one from the Alexandria database"}, "values": {"filled_shells": {"Ag 4d": {"electrons_per_atom": 10.0, "centre_eV": -0.59, "lower_mark_eV": -2.4, "upper_mark_eV": 0.0}, "Sc 3d": {"electrons_per_atom": 1.0, "centre_eV": -4.32, "lower_mark_eV": -4.6, "upper_mark_eV": -3.8}, "F 2p": {"electrons_per_atom": 5.7, "centre_eV": -3.63, "lower_mark_eV": -4.5, "upper_mark_eV": -2.7}}, "shares_within_0.3_eV_of_the_valence_band_top_percent": {"Ag 4d": 81, "F 2p": 17, "the rest": 1}, "shares_within_0.3_eV_of_the_conduction_band_bottom_percent": {"F 2p": 4, "the rest": 95}, "shares_of_the_highest_filled_state_percent": {"Ag 4d": 80, "F 2p": 18, "the rest": 1}, "shares_of_the_lowest_empty_state_percent": {"F 2p": 3, "the rest": 97}}, "ground_state": {"method": "r²SCAN", "program": "our DFT code", "energy_above_hull_meV_per_atom": 60, "magnetic_order": "none"}, "notes_on_the_results": {"notes": ["The rest of the states lies in shells that aren't named, such as most elements' outer s, or in no orbital, as between the atoms. At the conduction-band bottom it is so large that the named shells are a poor description. Most metals' empty p shells aren't projected on, so their neighbours' counts and shares take in part of that weight."]}, "run_times": {"this_property": ["Our DFT code, r²SCAN single point with density of states, 2 runs (18 atoms, 75 k-points, 726-point k-mesh for the density of states): 17 to 18 s each on 16 vCPUs (AMD EPYC).", "Of these, the runs added for the analysis of the shells (methods run: r²SCAN) used 4.5 vCPU-minutes.", "Of these, the runs added for the analysis of the band edges (methods run: r²SCAN) used 4.8 vCPU-minutes.", "A calculation may also rest on runs that weren't added for it."]}}